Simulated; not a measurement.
{"formula": "Co2MnTi3(PO4)6", "space_group": "P1", "property": "orbital make-up of the electronic states", "method": {"name": "r²SCAN+U (U = 2.3 eV on Co, 1.7 eV on Mn and 1.4 eV on Ti), with Löwdin's projections of the states", "program": "our DFT code", "known_error": "In our tests on eleven compounds of Cr to Ni, VASP's U, which acts on other orbitals than our DFT code's, gave the d states 1 to 9 points more of the valence edge, in one made the lowest empty state another band's, and moved the d states' centre up by up to 0.4 eV and the anion's p down by up to 0.6 in the five where those were compared, while another choice of orbitals often changes a share by 10 to 60% of itself."}, "notes": ["Our DFT code projects the states on free atoms' orbitals, made orthogonal by Löwdin's method, and our own script averages over energy, so counts and shares are approximate.", "A shell's centre is the mean energy of the middle 80% of its filled states, over all its element's atoms, and its marks are the means around their 10% and 90% points. Its count includes its share of the bonds, so a formally empty shell has one too.", "What a shell has below the lowest energy that is counted, as in the 2s bands of N, O and F, is left out, so its count can be short.", "Energies are from the valence-band top, and states are counted down to −12 eV. A shell may have gaps between its marks, so its centre is a mean and needn't be a level. Weight in a distant band can pull a mark far out, and the centre too.", "The U lowers the filled states of the shell that it acts on and raises the empty ones, so these figures depend on its size.", "The shares of the highest filled and the lowest empty state are means over any states that are degenerate with them. Those within 0.3 eV can differ, since a flatter band nearby can outweigh that state.", "The rest of the states lies in shells that aren't named, such as most elements' outer s, or in no orbital, as between the atoms. Most metals' empty p shells aren't projected on, so their neighbours' counts and shares take in part of that weight.", "The remaining notes are on the crystal's structure and ground state.", "In our tests on oxides, the gap in r²SCAN with a U missed measured ones by 0.5 eV on average, and was about as often too wide as too narrow.", "r²SCAN+U can choose the wrong magnetic order, or give one to a crystal that really has none.", "With a U, an order of the d orbitals can distort a crystal far more than it really does."], "caution": "The crystal's structure or ground state is in some doubt; see the notes after the results.", "structure": {"cell": {"a": 8.459, "b": 8.462, "c": 8.462, "alpha": 61.05, "beta": 61.16, "gamma": 61.14}, "sites": [["Co", "1a", 0, 0, 0], ["Co", "1a", 0.5, 0.4993, 0.4979], ["Mn", "1a", 0.1427, 0.1432, 0.1393], ["Ti", "1a", 0.3508, 0.3528, 0.3496], ["Ti", "1a", 0.644, 0.645, 0.6418], ["Ti", "1a", 0.8548, 0.8555, 0.8533], ["P", "1a", 0.0444, 0.4588, 0.7396], ["P", "1a", 0.2443, 0.9481, 0.5457], ["P", "1a", 0.4566, 0.743, 0.0416], ["P", "1a", 0.5473, 0.2454, 0.9457], ["P", "1a", 0.7419, 0.0455, 0.4547], ["P", "1a", 0.9463, 0.5468, 0.2429], ["O", "1a", 0.0008, 0.62, 0.8071], ["O", "1a", 0.0402, 0.2684, 0.8939], ["O", "1a", 0.0844, 0.9426, 0.7424], ["O", "1a", 0.1151, 0.4923, 0.3073], ["O", "1a", 0.1833, 0.9711, 0.3962], ["O", "1a", 0.2422, 0.4437, 0.581], ["O", "1a", 0.2667, 0.8985, 0.0364], ["O", "1a", 0.3087, 0.1167, 0.4918], ["O", "1a", 0.3983, 0.1855, 0.966], ["O", "1a", 0.4056, 0.7518, 0.5766], ["O", "1a", 0.4395, 0.5851, 0.2396], ["O", "1a", 0.492, 0.3094, 0.1148], ["O", "1a", 0.5244, 0.6553, 0.8889], ["O", "1a", 0.5796, 0.4068, 0.7499], ["O", "1a", 0.5841, 0.2437, 0.4387], ["O", "1a", 0.6183, 0.8099, 0.9985], ["O", "1a", 0.6537, 0.8932, 0.5215], ["O", "1a", 0.7433, 0.0846, 0.9421], ["O", "1a", 0.7506, 0.5777, 0.4047], ["O", "1a", 0.809, 0.001, 0.6166], ["O", "1a", 0.8918, 0.5276, 0.6509], ["O", "1a", 0.8964, 0.0419, 0.2642], ["O", "1a", 0.9414, 0.7434, 0.0828], ["O", "1a", 0.9675, 0.398, 0.1825]], "relaxed_in": "r²SCAN+U (U = 2.3 eV on Co, 1.7 eV on Mn and 1.4 eV on Ti)", "starting_structure": "a calculated one from the Materials Project"}, "values": {"filled_shells": {"Co 3d": {"electrons_per_atom": 7.1, "centre_eV": -4.35, "lower_mark_eV": -6.9, "upper_mark_eV": -2.2}, "Mn 3d": {"electrons_per_atom": 5.2, "centre_eV": -1.73, "lower_mark_eV": -5.3, "upper_mark_eV": 0.0}, "Ti 3d": {"electrons_per_atom": 1.9, "centre_eV": -5.97, "lower_mark_eV": -9.2, "upper_mark_eV": -3.1}, "P 3p": {"electrons_per_atom": 1.0, "centre_eV": -7.13, "lower_mark_eV": -8.5, "upper_mark_eV": -4.2}, "O 2p": {"electrons_per_atom": 5.0, "centre_eV": -4.92, "lower_mark_eV": -8.6, "upper_mark_eV": -2.5}}, "shares_within_0.3_eV_of_the_valence_band_top_percent": {"Mn 3d": 65, "O 2p": 27, "P 3p": 2, "Ti 3d": 1, "the rest": 6}, "shares_within_0.3_eV_of_the_conduction_band_bottom_percent": {"Ti 3d": 81, "O 2p": 11, "Co 3d": 2, "P 3p": 2, "the rest": 4}, "shares_of_the_highest_filled_state_percent": {"Mn 3d": 65, "O 2p": 28, "P 3p": 1, "the rest": 6}, "shares_of_the_lowest_empty_state_percent": {"Ti 3d": 85, "O 2p": 8, "P 3p": 1, "the rest": 6}}, "ground_state": {"method": "r²SCAN+U", "program": "our DFT code", "energy_above_hull_meV_per_atom": 29, "magnetic_order": "antiferromagnetic"}, "notes_on_the_results": {"notes": ["The remaining notes are on the crystal's structure and ground state.", "The crystal's structure is within 0.1 Å of space group R3.", "The crystal's relaxation began in space group R3 with 36 atoms in the primitive cell, and didn't keep that symmetry.", "The electrons with a U may settle in several states, and this is the lowest that a search found in this cell."]}, "run_times": {"this_property": ["Our DFT code, r²SCAN+U single point with density of states (72 atoms, 48 k-points, 256-point k-mesh for the density of states, spin-polarised): 53 min on 16 vCPUs (AMD EPYC)."]}}